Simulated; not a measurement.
{"material": "amorphous Ge₃₀Se₇₀", "nominal_atomic_percent": {"Ge": 30.0, "Se": 70.0}, "how_its_cells_were_made": "A learned potential (a NEP) cooled 6 melts of about 100 atoms (starting temperature 1200 K) at 0.7 K/ps, under 0.3 GPa, and another, PET-MAD, annealed them. VASP, in r²SCAN+rVV10 without spin, then relaxed each glass's atoms and volume at 0 K. The melts were cooled under a load, which was chosen to bring six trial glasses near their measured densities. So fast a quench leaves more disorder than a real glass has, and the composition may really crystallise or unmix.", "cell": "Number 4 of 6. One cell's values scatter about the glass's.", "atoms_in_the_cell": {"Ge": 30, "Se": 70}, "structure": {"method": "A learned potential's quench, last relaxed in r²SCAN+rVV10 by our DFT code.", "cubic_cell_side_angstrom": 14.591, "positions_angstrom": {"Ge": [[12.99, 11.97, 7.68], [8.08, 0.87, 13.31], [11.14, 9.96, 10.48], [11.65, 3.83, 4.04], [1.51, 7.41, 9.89], [6.02, 13.29, 7.91], [6.33, 5.01, 0.46], [8.25, 3.72, 7.74], [14.21, 6.18, 2.32], [3.92, 10.92, 6.18], [6.85, 1.75, 1.89], [0.57, 0.95, 13.63], [13.8, 3.2, 6.1], [6.5, 8.5, 12.92], [14.55, 4.08, 9.55], [2.83, 12.59, 13.44], [12.08, 11.43, 2.93], [11.43, 8.23, 1.51], [9.47, 11.82, 7.93], [8.1, 8.06, 1.42], [3.62, 6.39, 12.56], [1.8, 5.39, 4.24], [8.06, 7.65, 10.48], [13.43, 14.04, 1.1], [6.04, 13.0, 0.36], [8.28, 2.59, 4.95], [14.56, 11.0, 10.91], [3.65, 8.42, 4.54], [6.29, 1.46, 10.2], [3.78, 11.44, 2.63]], "Se": [[12.7, 1.75, 4.56], [5.64, 9.54, 5.22], [9.94, 0.71, 11.81], [9.68, 11.82, 10.32], [6.62, 3.94, 6.03], [8.67, 2.36, 0.46], [2.5, 0.14, 12.51], [11.12, 13.3, 7.12], [5.33, 0.75, 6.94], [4.28, 1.46, 8.92], [5.07, 12.1, 12.98], [7.57, 3.45, 9.98], [14.29, 11.76, 5.76], [14.21, 12.08, 2.15], [8.78, 8.94, 3.6], [5.92, 1.58, 12.52], [3.98, 6.1, 4.8], [2.83, 9.27, 2.46], [3.37, 12.66, 4.66], [9.5, 5.76, 7.75], [2.23, 9.26, 6.25], [7.93, 9.76, 14.31], [5.06, 0.47, 1.03], [6.06, 7.08, 1.87], [1.65, 3.21, 11.01], [9.88, 6.75, 0.54], [8.25, 13.24, 14.17], [1.24, 6.83, 12.17], [2.51, 12.88, 1.19], [0.16, 7.08, 4.46], [11.17, 2.58, 12.4], [0.39, 1.24, 1.39], [5.7, 3.67, 2.51], [7.61, 12.21, 6.52], [4.22, 8.5, 13.48], [10.94, 10.49, 1.04], [0.42, 9.46, 9.16], [1.03, 5.76, 8.23], [10.86, 4.07, 10.51], [7.57, 0.63, 3.88], [12.14, 9.62, 8.2], [12.71, 10.29, 12.21], [4.01, 4.61, 13.99], [3.75, 8.02, 9.48], [12.74, 10.08, 4.8], [12.3, 5.03, 5.98], [1.91, 10.74, 12.23], [12.42, 4.68, 1.97], [7.55, 6.97, 8.27], [10.39, 7.82, 11.0], [10.88, 13.34, 3.65], [7.21, 13.89, 9.86], [6.75, 9.57, 10.79], [4.52, 6.02, 10.38], [9.57, 1.97, 6.85], [4.23, 11.77, 8.37], [13.68, 7.94, 0.84], [9.38, 4.07, 3.46], [9.94, 9.61, 7.26], [7.47, 6.35, 12.42], [10.92, 7.97, 3.87], [1.53, 3.44, 5.6], [11.12, 14.37, 1.55], [0.47, 3.22, 13.03], [6.12, 11.51, 2.22], [13.79, 2.24, 8.25], [13.4, 13.96, 13.31], [14.02, 12.93, 9.61], [1.68, 5.11, 1.88], [12.84, 5.24, 10.77]]}}, "density": {"method": "The volume that VASP's r²SCAN+rVV10 gave after the learned potential's quench.", "known_error": "It was about 4% under the measured density in 32 chalcogenide glasses and films.", "g_per_cm3": 4.12}, "thermal_conductivity": {"method": "Calculated by the harmonic theory of Allen and Feldman, in r²SCAN+rVV10 without spin, by our plane-wave PAW DFT code. That relaxed the cell's atoms again at its volume, to 0.003 eV/Å, and found its force constants by perturbation theory, at 300 eV and Γ. They were interpolated to 4×4×4 wavevectors, with the long-ranged forces of the Born charges. A mode's diffusivity sums its couplings to the others by the heat flux, and we gave that sum's delta function a Gaussian's standard deviation of 0.41 meV, which is four spacings of the lower half of the modes. The modes have Bose–Einstein statistics, and the structure is frozen at every temperature. Anharmonicity, the long free paths of sound waves, any electrons' heat and a film's interfaces are left out.", "known_error": "It usually reads low, and it failed its check on changes. For about 35 chalcogenide glasses and films at room temperature, it gave a median of about 0.75 of the measured value, and 0.6 to 1.15 for eight in ten. Most bulk selenides read about 0.7, as did Ge₂Sb₂Te₅, the best-measured film, while one laboratory's films and two Te-rich glasses mostly read high. It followed the changes among bulk Ge–Ga–Se glasses, but among like tellurides it did worse than assuming none. Other temperatures are unchecked, and many such glasses soften or crystallise below 600 K.", "at_300_k_w_per_m_k": 0.148, "along_x_y_and_z_at_300_k_w_per_m_k": [0.166, 0.129, 0.148], "by_temperature_w_per_m_k": {"100 K": 0.128, "150 K": 0.139, "200 K": 0.144, "250 K": 0.146, "300 K": 0.148, "400 K": 0.15, "500 K": 0.15, "600 K": 0.151}, "notes_on_the_results": {"cautions": ["It had an imaginary mode of 4.5 cm⁻¹ at Γ, and was pushed along that and relaxed again."]}}, "dielectric_response": {"method": "Perturbation theory in r²SCAN+rVV10 by our DFT code, on one shifted k-point, with the ions' part from the harmonic modes at Γ. One soft mode can dominate that part in a cell.", "known_error": "These weren't checked against measurements, and defect levels in a quenched cell's gap can inflate them. In 99 chalcogenide cells the electronic constant was a median 6% above that of a method in VASP, and the static one 9%.", "electronic_dielectric_constant": 6.0, "static_dielectric_constant": 8.04, "mean_born_charges_e": {"Ge": 2.36, "Se": -1.01}}, "run_times": ["r²SCAN+rVV10 relaxation, perturbation theory with a field and Allen–Feldman sums in our DFT code (100 atoms): 2,321 s on 16 vCPUs (AMD EPYC)."]}